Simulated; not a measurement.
{"formula": "Tb3OsO7", "space_group": "Cmcm", "property": "relaxed structure and formation energy", "method": {"name": "r²SCAN", "program": "our DFT code", "known_error": "On compounds of trivalent lanthanides with 4f in the core in our tests, it missed measured volumes by 1.5% and five formation enthalpies by 0.1 eV per atom on average. Its competing phases and elements may have used any of our builds. Put on one zero, their energies agreed within 0.13 meV per atom in nine of ten, but about one magnetic run in fifty ended in another state."}, "notes": ["The values with spin–orbit coupling rest on a further run, with no atom moved and the spins started along c. All the others leave it out. In our tests on six compounds, our DFT code and VASP differed by 0.01 eV per atom on average in the coupling's effect on the formation energy.", "The hull is built from a list of measured and predicted phases of these elements, in the same method. Most of those were relaxed by a learned potential and then loosely by DFT, which in a few left the potential's cell as it was.", "A label such as Tb1 counts that element's sites, in the structure's order.", "The formation energy is relative to hcp Tb (taken without spin, though weak 5d moments would lower that metal by about 20 meV per atom in r²SCAN with 4f frozen), hcp Os and O₂ molecules.", "Tb is calculated as trivalent, with its 4f electrons held in the core, so their moment and levels are left out. Its PAW file is pslibrary's, regenerated with an added f projector that was set by agreement with VASP.", "Holding 4f in the core leaves false steps in formation energy from one lanthanide to the next. In our tests against measurement, and relative to La₂O₃, the sesquioxides in plain r²SCAN are bound too weakly by 0.4 eV for each Pr, 0.25 for Nd and 0.1 for Sm, and too strongly by up to 0.1 for Tb to Er and 0.2 for Tm. Gd's and Lu's, with 4f in the valence, are 0.15 and 0.2 too weak on that scale. The steps are smaller in alloys. The energy above the hull mostly cancels these steps. A frozen 4f shell overstates the lanthanides' contraction. In our r²SCAN tests against measured cells, insulators' volumes were typically 2% too large with Pr or Nd and 1 to 2% too small with Dy to Tm, against 0.5% too large with Y, La or Lu. Tb's filled 4f level can really lie above the anions' bands, and narrow the gap greatly. Tb₂O₃'s measured optical gap is 3.8 eV (quoted by Gillen et al., arXiv:1208.0503), while in our test HSE06 gave 5.1 with Tb's 4f shell frozen.", "Its gap is called direct or indirect in the zone of the magnetic cell, which is twice as large as the crystal's primitive cell and folds its bands.", "With spin–orbit coupling a gap in r²SCAN is usually too narrow, so it needn't be nearer the real one than the gap without.", "Its values with spin–orbit coupling are our DFT code's without it, plus the changes that VASP finds in r²SCAN, since our DFT code can't add it with our PAW files that hold 4f electrons in the core.", "The magnetic orders were compared without spin–orbit coupling, which is strong on Os, and can change which is lowest.", "r²SCAN can choose the wrong magnetic order, or give one to a crystal that really has none."], "caution": "Some of these results are doubtful; see the notes after them.", "values": {"formation_energy_eV_per_atom": -3.067, "energy_above_hull_meV_per_atom": 0, "band_gap_eV": 1.28, "gap_is_direct": false, "least_direct_gap_eV": 1.33, "density_g_per_cm3": 9.11, "volume_Å3_per_atom": 12.91, "magnetic_order_without_4f_moments": "antiferromagnetic", "kind_of_order_is_decided_in_this_method": true, "net_moment_without_4f_moments_μB_per_formula_unit": 0.0, "formation_energy_with_spin_orbit_eV_per_atom": -3.056, "band_gap_with_spin_orbit_eV": 0.98, "dimensions_of_bonding": 3, "is_polar": false, "nearest_neighbours_Å": {"Os–O": 1.93, "Tb–O": 2.22}, "neighbours": {"Tb1": "8 O (4 at 2.32 and 4 at 2.64 Å) [TbO₈ cube]", "Tb2": "7 O at 2.22 to 2.56 Å [distorted TbO₇ pentagonal bipyramid]", "Os": "6 O (2 at 1.93 and 4 at 1.96 Å) [OsO₆ octahedron, angles 85 to 95°]", "O1": "2 Os at 1.93 Å (145° apart) and 2 Tb at 2.56 Å", "O2": "4 Tb (1 at 2.22, 1 at 2.23 and 2 at 2.32 Å)", "O3": "1 Os at 1.96 Å and 3 Tb (1 at 2.33, 1 at 2.36 and 1 at 2.64 Å)"}, "shortest_distances_of_other_pairs_Å": {"Tb–Os": 3.37, "Tb–Tb": 3.69, "Os–Os": 3.69}, "lowest_mixture_of_other_formulas": [{"formula": "Tb5Os2O12", "space_group": "C2/m", "share_of_atoms": 0.576, "formation_energy_eV_per_atom": -2.989, "structure_is_from": "OQMD"}, {"formula": "Tb6OsO12", "space_group": "R-3", "share_of_atoms": 0.288, "formation_energy_eV_per_atom": -3.337, "structure_is_from": "OQMD"}, {"formula": "Tb2OsO6", "space_group": "P2_12_12_1", "share_of_atoms": 0.136, "formation_energy_eV_per_atom": -2.701, "structure_is_by_analogy": true}], "energy_above_that_mixture_meV_per_atom": -17}, "structure": {"cell": {"a": 10.518, "b": 7.318, "c": 7.378}, "sites": [["Tb", "4a", 0, 0, 0], ["Tb", "8g", 0.2268, 0.2943, 0.25], ["Os", "4b", 0, 0.5, 0], ["O", "4c", 0, 0.4207, 0.25], ["O", "8g", 0.1329, 0.023, 0.25], ["O", "16h", 0.1274, 0.308, 0.5358]], "relaxed_in": "r²SCAN", "before_relaxation": {"source": "a calculated one from the Materials Project", "space_group": "Cmcm", "cell": {"a": 10.524, "b": 7.325, "c": 7.379}, "sites": [["Tb", "4a", 0, 0, 0], ["Tb", "8g", 0.2258, 0.2941, 0.25], ["Os", "4b", 0, 0.5, 0], ["O", "4c", 0, 0.4081, 0.25], ["O", "8g", 0.1331, 0.0224, 0.25], ["O", "16h", 0.1281, 0.3089, 0.5382]]}}, "notes_on_the_results": {"notes": ["A learned potential took the relaxation's first steps, and DFT finished it. Its relaxation looked for no distortion of lower symmetry, except any that an order of spins or orbitals brings. A separate calculation of its harmonic phonons, in the same method, gave an imaginary mode. That may mean that the crystal would distort at 0 K, but in a metal or a magnet it can also be only an error of that calculation. These values are for the structure as given.", "Through its 8 O, Tb1 shares edges with 10 Tb and 2 Os. Through its 7 O, Tb2 shares edges with 6 Tb and 2 Os, and corners with 3 Tb and 2 Os. Through its 6 O, Os shares edges with 6 Tb, and corners with 4 Tb and 2 Os (Os–O–Os 145°).", "Another structure of this formula, one built by analogy with a form of Tb₃WO₇, in space group C222_1, lies 3 meV per atom below the crystal, which counts as a tie, and its volume is about 2% larger.", "The relaxed crystal is itself among the listed phases, one from the Materials Project, and the Materials Project or the COD lists a sample in its space group.", "In VASP's r²SCAN, the gap with spin–orbit coupling is 1.04 eV, against 1.34 eV without it. Its band edges weren't searched for again with spin–orbit coupling, so its gap with that may be too wide.", "Without a U, the gap in r²SCAN of a compound with moments on an open d shell can be several times too narrow."]}, "run_times": {"relaxation_and_ground_state": ["The learned potential PET-OMat, first guess at the structure, which DFT may not use (22 atoms): 11 s on 4 vCPUs (Intel Xeon).", "Our DFT code, r²SCAN single point, 4 runs (22 atoms): from 15 s (60 k-points, light settings) to 23 s (64 k-points, spin-polarised, light settings) on 4 vCPUs (AMD EPYC), summing to 80 s.", "Our DFT code, r²SCAN single point, 11 runs (spin-polarised): from 7 s (22 atoms, 72 k-points, light settings) to 38 s (44 atoms, 75 k-points) on 16 vCPUs (AMD EPYC), summing to 4.2 min.", "Our DFT code, r²SCAN relaxation, 3 runs (spin-polarised): from 17 s (22 atoms, 60 k-points, 5 steps) to 2.6 min (44 atoms, 24 k-points, 9 steps) on 16 vCPUs (AMD EPYC), summing to 3.5 min.", "Our DFT code, r²SCAN single point with band energies, 3 runs (44 atoms, 75 k-points, spin-polarised): from 37 s (bands at 8 k-points) to 98 s (bands at 75 k-points) on 16 vCPUs (AMD EPYC), summing to 3.0 min."]}}